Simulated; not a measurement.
{"formula": "La3Zn2", "space_group": "I4/mmm", "property": "plasma frequency and Fermi velocity", "method": {"name": "r²SCAN", "program": "The DFT code and BoltzTraP2 26.3.1", "known_error": "In our tests on 28 metals, its plasma frequencies missed the measured ones by 13% in the median and were mostly too high, most of all in the magnets Fe and FeSn, at 1.7 and 2.6 times the measured."}, "notes": ["BoltzTraP2 interpolated the bands from 975 irreducible k-points. The sums over the Fermi surface are at 300 K, without spin–orbit coupling. The plasma frequency is Drude's, unscreened. All electrons are taken to have one mean free path λ, which isn't calculated. Correlations that make electrons heavier are left out.", "These are the figures of the magnetic order that is given, and can change much with that order."], "caution": "The crystal's structure or ground state is in some doubt; see the notes after the results.", "structure": {"cell": {"a": 3.815, "c": 19.709}, "sites": [["La", "2a", 0, 0, 0], ["La", "4e", 0, 0, 0.1824], ["Zn", "4e", 0, 0, 0.4049]], "relaxed_in": "r²SCAN", "starting_structure": "a calculated one from the Alexandria database"}, "values": {"plasma_frequency_eV": 3.54, "rms_fermi_velocity_1e5_m_per_s": 3.95, "resistivity_times_mean_free_path_1e-16_ohm_m2": 17.1, "lowest_plasma_frequency_eV": 2.16, "highest_plasma_frequency_eV": 4.06, "resistivity_times_mean_free_path_along_best_axis_1e-16_ohm_m2": 13.3, "resistivity_times_mean_free_path_along_worst_axis_1e-16_ohm_m2": 39.2, "spin_polarisation_of_current_percent": 23}, "ground_state": {"method": "r²SCAN", "program": "dft", "energy_above_hull_meV_per_atom": 4, "magnetic_order": "ferrimagnetic", "kind_of_order_is_decided_in_this_method": false}, "notes_on_the_results": {"notes": ["The plasma frequency is 4.06 eV in the ab plane and 2.16 along c, with a root mean square of 3.54.", "The resistivity times λ is 13.3 × 10⁻¹⁶ Ω m² in the ab plane and 39.2 along c, with a harmonic mean of 17.1.", "The mean plasma frequency is 2.77 eV for the majority spin and 2.20 eV for the minority spin, which add in squares. In these sums the two spins have 0.51 and 0.38 states per eV and atom, with root-mean-square velocities of 4.08 and 3.77 × 10⁵ m/s. With one relaxation time, the current's spin polarisation is 23%, in favour of the majority spin.", "The remaining notes are on the crystal's structure and ground state.", "The magnetic order is undecided, since the lowest states are too close to rank with confidence. DFT often gives a metal weak moments that the real one lacks, so this one's may not be real."]}, "run_times": {"this_property": ["r²SCAN single point with band energies (5 atoms, 784 k-points, bands at 65 k-points, spin-polarised): 49 s on 4 vCPUs (AMD EPYC).", "r²SCAN single point with band energies, 6 runs (5 atoms, 784 k-points, spin-polarised): from 15 s to 37 s (both of those: bands at 320 k-points) on 16 vCPUs (AMD EPYC), summing to 2.6 min.", "BoltzTraP2, band interpolation and Boltzmann transport, 4 runs (5 atoms): from 3 s (9 bands, 65 irreducible k-points) to 10 s (10 bands, 975 irreducible k-points) on 4 vCPUs (AMD EPYC), summing to 21 s.", "Together these used 46 vCPU-minutes."]}}